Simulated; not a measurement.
{"formula": "RhIr", "space_group": "C2/m", "property": "Bader charges", "method": {"name": "r²SCAN, with Bader's analysis of the density", "program": "our DFT code", "known_error": "In our tests on over 100 crystals, our DFT code's and VASP's mean charges of an element differed by 0.01 e in the median, and by about 0.3 e at most, in perchlorates, where our DFT code's match a calculation with all the electrons."}, "notes": ["A Bader charge is not an oxidation state: in a salt it's usually smaller, and in an alloy it also counts how the atoms share the space.", "Our own script averages the atoms' charges, and gives any maximum of the density on a bond between two like atoms of a non-metal or metalloid to those atoms.", "Electrons between the atoms, as in an electride, count as an atom's unless the density has a maximum there.", "The values leave out spin–orbit coupling."], "caution": "The crystal's structure or ground state is in some doubt; see the notes after the results.", "values": {"mean_charges_e": {"Rh": 0.1, "Ir": -0.1}, "mean_basin_volumes_Å3": {"Rh": 13.2, "Ir": 14.8}}, "structure": {"cell": {"a": 9.953, "b": 2.715, "c": 4.7, "beta": 118.11}, "sites": [["Rh", "4i", 0.1233, 0, 0.4561], ["Ir", "4i", 0.3733, 0, 0.0392]], "relaxed_in": "r²SCAN", "starting_structure": "a calculated one from the Alexandria database"}, "ground_state": {"method": "r²SCAN", "program": "our DFT code", "energy_above_hull_meV_per_atom": 62, "magnetic_order": "none"}, "notes_on_the_results": {"notes": ["The remaining notes are on the crystal's structure and ground state.", "Another structure of this formula, one from the Materials Project in space group R-3m, lies 60 meV per atom below the crystal."]}, "run_times": {"this_property": ["Our DFT code, r²SCAN single point with Bader charges (4 atoms, 3,840 k-points): 14 s on 16 vCPUs (AMD EPYC)."]}}